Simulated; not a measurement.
{"formula": "LaYNi2Al4", "space_group": "Amm2", "property": "optical response and colour of a metal", "method": {"name": "r²SCAN", "program": "dft", "known_error": "In our tests on 21 metals, its reflectance near 633 nm missed the measured one by 4 percentage points in the median, but by 19 to 28 in copper, TiN and AuAl₂, and in an earlier test by 38 in VN."}, "notes": ["The spectrum is that of independent particles, without local fields or spin–orbit coupling. The free electrons' damping isn't calculated, but taken as 0.1 eV. The transitions between bands are smeared by 0.1 eV, and their lifetimes, which would smooth peaks and dips, are left out.", "A reflectance is a flat surface's at normal incidence, and the colour is that of its mirror reflection in daylight. They and ε are means over polarisations. The film is free-standing and has that mean ε, and the sunlight is AM1.5G. The sphere is far smaller than the wavelength, and a value for a range is a mean over photon energy.", "r²SCAN misplaces the f levels of La, so the transitions from or to them are unreliable.", "The lowest plasmon is taken as the first energy at which ε₁ rises through zero with an ε₂ under 2, or under 5 if that zero is sharp. The strongest peak of energy loss can lie far higher. Over 8 eV ε₁ often grazes zero, so the plasmon can be many eV wide, and another zero could have counted. Its energy hasn't been tested against measurement."], "values": {"unscreened_plasma_energy_of_free_electrons_eV": 3.58, "least_unscreened_plasma_energy_over_polarisations_eV": 2.82, "polarisation_of_plasmon_and_onset": "along b", "lowest_plasmon_eV": 14.13, "interband_onset_eV": null, "reflectance_percent": {"450 nm": 50, "550 nm": 54, "633 nm": 56, "650 nm": 56}, "permittivity_at_633_nm": {"ε1": -0.39, "ε2": 22}, "interband_ε2": {"0.5 eV": 39, "0.75 eV": 22, "1 eV": 30, "1.25 eV": 32, "1.5 eV": 25, "2 eV": 21, "3 eV": 13, "5 eV": 8.9}, "plasmonic_quality_−ε1/ε2_at_633_nm": 0.02, "colour_CIELAB": {"L*": 78, "a*": 0, "b*": 4, "C*": 4}, "sunlight_absorbed_by_an_opaque_piece_percent": 44, "daylight_through_a_10_nm_film_percent": 25, "width_of_hyperbolic_range_eV": 0.0, "absorption_of_a_small_sphere_in_water_um2_per_um3": {"400 to 700 nm": 17, "700 to 1350 nm": 5.0}, "mean_interband_ε2_from_800_to_2500_nm": 28}, "structure": {"cell": {"a": 6.936, "b": 4.044, "c": 10.761}, "sites": [["La", "2a", 0, 0, 0], ["Y", "2b", 0.5, 0, 0.1088], ["Ni", "2a", 0, 0, 0.2745], ["Ni", "2b", 0.5, 0, 0.8372], ["Al", "4c", 0.197, 0, 0.7233], ["Al", "4c", 0.3115, 0, 0.3824]], "relaxed_in": "r²SCAN", "starting_structure": "a calculated one from the Open Quantum Materials Database"}, "ground_state": {"method": "r²SCAN", "program": "dft", "energy_above_hull_meV_per_atom": 24, "magnetic_order": "none"}, "notes_on_the_results": {"notes": ["The free electrons' plasma energy is 3.58 eV (2.8 along a, 4.2 along b and 3.6 along c). The plasmon is given for light polarised along b, where the crystal conducts best. That polarisation's ε₁ first rises through zero at 0.87 eV, but with an ε₂ of 20 that is too damped to count as a plasmon. The lowest zero that is sharp, or has little loss, is the plasmon at 14.13 eV.", "Up to 8 eV, the mean ε₂ of the transitions between bands has a local peak of 33 at 1.2 eV. For light polarised along b, the ε₂ of the transitions between bands is already over 1 at 0.3 eV, the lowest energy that is looked at, so no onset is given. A clear window, in which it stays under 1 just above the plasmon, is looked for only where the plasmon lies under 5 eV.", "At 633 nm, by axis, ε is 1.1 + 21i along a, −4.1 + 17i along b and 1.8 + 27i along c. Depending on the polarisation, it reflects 54% along a, 56% along b and 57% along c, a contrast of 3 points.", "The absorption of a small sphere of it in water has no strong, clear peak between 0.5 and 5 eV, but rises to 59 μm² per μm³ by 5 eV. The sphere's plasmon needs ε₁ near −3.5 and a small ε₂.", "From 3.43 eV to 4.75 eV, ε₁ is negative for one polarisation and positive for another, and that is the widest of several such stretches. But to count as hyperbolic it has to be larger in size than ε₂ in both, and no such range is 0.05 eV wide. Within that stretch it comes nearest at 3.84 eV, where ε is −2.9 + 8.2i along a, 0.03 + 8.1i along b and 2.0 + 8.5i along c."]}, "run_times": {"this_property": ["r²SCAN single point with independent-particle optics (8 atoms, 384 k-points, 108 bands, k·p interpolation between the k-points): 1.9 min on 4 vCPUs (AMD EPYC)."]}}